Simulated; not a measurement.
{"formula": "Ag2BiZnF8", "space_group": "P2/m", "property": "electric field gradients and quadrupole couplings", "method": {"name": "r²SCAN", "program": "dft", "known_error": "In our tests on 74 crystals, none a known magnet or with a U, 83 quadrupole couplings lay typically 10% from the measured ones, but small ones can be far off, and in four salts with nearly degenerate d orbitals Fe's Mössbauer splittings were mostly 1.6 to 3 times too large."}, "notes": ["The gradients are for atoms at rest. Vzz is the tensor's principal value of largest size. A coupling is the size of eQVzz/h, for the isotope's tabulated quadrupole moment Q (Stone, IAEA, INDC(NDS)-0833, 2021, and for Bi arXiv:2503.19488). A site's number counts its element's sites in the structure's order. The gradients are calculated with harder PAW data than usual, which can change the gradients at elements other than Bi by about a tenth.", "Spin–orbit coupling is left out, which can move the gradients at and beside Bi. In our tests it moved some heavy elements' by next to nothing, and Bi's in Bi₂Se₃ by over half.", "The gradients are those of the magnetic state, whose order, uneven filling of the orbitals or slight distortion can give a site a gradient or an asymmetry that the structure's symmetry forbids. Where it makes a site's atoms differ, the largest is given. An NQR line leaves out the hyperfine field of that order, which would split it.", "The remaining notes are on the crystal's structure and ground state.", "r²SCAN can choose the wrong magnetic order, or give one to a crystal that really has none."], "caution": "Some of these results are doubtful; see the notes after them.", "structure": {"cell": {"a": 4.47, "b": 7.002, "c": 5.442, "beta": 96.62}, "sites": [["Ag", "2i", 0, 0.2665, 0], ["Bi", "1g", 0.5, 0, 0.5], ["Zn", "1h", 0.5, 0.5, 0.5], ["F", "2m", 0.0495, 0, 0.2465], ["F", "2n", 0.1122, 0.5, 0.275], ["F", "4o", 0.4127, 0.2672, 0.7218]], "relaxed_in": "r²SCAN", "starting_structure": "a calculated one from the Alexandria database"}, "values": {"sites": {"Ag": {"Vzz_1e21_V_per_m2": -9.44, "asymmetry": 0.35}, "Bi": {"Vzz_1e21_V_per_m2": -23.3, "asymmetry": 0.9, "Vzz_axis": "along b", "isotope": "209Bi", "quadrupole_coupling_size_MHz": 238, "highest_NQR_line_MHz": 37.0}, "Zn": {"Vzz_1e21_V_per_m2": 5.3, "asymmetry": 0.63, "isotope": "67Zn", "quadrupole_coupling_size_MHz": 15.6, "highest_NQR_line_MHz": 4.39}, "F1": {"Vzz_1e21_V_per_m2": -4.87, "asymmetry": 0.65}, "F2": {"Vzz_1e21_V_per_m2": -8.03, "asymmetry": 0.59}, "F3": {"Vzz_1e21_V_per_m2": 4.98, "asymmetry": 0.9}}}, "ground_state": {"method": "r²SCAN", "program": "dft", "energy_above_hull_meV_per_atom": 78, "magnetic_order": "ferromagnetic", "kind_of_order_is_decided_in_this_method": false}, "notes_on_the_results": {"notes": ["By Löwdin's projections, Bi's p orbital along the axis of Vzz holds 0.45 electrons, and the two across it 0.40 each on average. These counts move charge from anions to cations, so they compare only between sites with like neighbours, and to about 0.03 electron. In our tests an imbalance of under 0.2 electron followed the gradient poorly.", "Where the asymmetry is near 1, Vzz's sign and axis say little.", "The remaining notes are on the crystal's structure and ground state.", "The magnetic order is undecided, since the lowest states are too close to rank with confidence.", "The gap depends on the order: in r²SCAN and on the same k-points, another state, with opposed spins and no net moment, has a gap that is 0.10 eV wider.", "Without a U, the gap in r²SCAN of a compound with moments on an open d shell can be several times too narrow."]}, "run_times": {"this_property": ["r²SCAN single point with electric field gradients (12 atoms, 216 k-points, spin-polarised, 800 eV cutoff): 52 s on 16 vCPUs (AMD EPYC).", "r²SCAN single point (12 atoms, 216 k-points, spin-polarised): 24 s on 16 vCPUs (AMD EPYC).", "Together these used 20 vCPU-minutes."]}}